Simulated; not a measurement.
{"formula": "CuP2", "space_group": "Pna2_1", "property": "optical response and colour of a metal", "method": {"name": "r²SCAN", "program": "dft", "known_error": "In our tests on 21 metals, its reflectance near 633 nm missed the measured one by 4 percentage points in the median, but by 19 to 28 in copper, TiN and AuAl₂, and in an earlier test by 38 in VN."}, "notes": ["The spectrum is that of independent particles, without local fields or spin–orbit coupling. The free electrons' damping isn't calculated, but taken as 0.1 eV. The transitions between bands are smeared by 0.1 eV, and their lifetimes, which would smooth peaks and dips, are left out.", "A reflectance is a flat surface's at normal incidence, and the colour is that of its mirror reflection in daylight. They and ε are means over polarisations. The film is free-standing and has that mean ε, and the sunlight is AM1.5G. The sphere is far smaller than the wavelength, and a value for a range is a mean over photon energy. The dip is the lowest clear local minimum from 390 to 750 nm, and its place is only rough.", "r²SCAN puts the filled d bands of Cu too high, so any transitions from them begin too low, in a true metal by some tenths of an eV.", "The lowest plasmon is taken as the first energy at which ε₁ rises through zero with an ε₂ under 2, or under 5 if that zero is sharp. The strongest peak of energy loss can lie far higher. Over 8 eV ε₁ often grazes zero, so the plasmon can be many eV wide, and another zero could have counted. Its energy hasn't been tested against measurement."], "values": {"unscreened_plasma_energy_of_free_electrons_eV": 2.66, "least_unscreened_plasma_energy_over_polarisations_eV": 2.43, "polarisation_of_plasmon_and_onset": "along c", "lowest_plasmon_eV": 18.29, "interband_onset_eV": null, "reflectance_percent": {"450 nm": 27, "550 nm": 30, "633 nm": 42, "650 nm": 43}, "permittivity_at_633_nm": {"ε1": 0.43, "ε2": 10}, "dip_in_reflectance": {"wavelength_nm": 490, "reflectance_percent": 23}, "interband_ε2": {"0.5 eV": 42, "0.75 eV": 25, "1 eV": 20, "1.25 eV": 17, "1.5 eV": 13, "2 eV": 9.5, "3 eV": 6.5, "5 eV": 9.9}, "colour_CIELAB": {"L*": 63, "a*": 11, "b*": 9, "C*": 14}, "sunlight_absorbed_by_an_opaque_piece_percent": 56, "daylight_through_a_10_nm_film_percent": 53, "width_of_hyperbolic_range_eV": 0.0, "absorption_of_a_small_sphere_in_water_um2_per_um3": {"400 to 700 nm": 17, "700 to 1350 nm": 8.9}, "mean_interband_ε2_from_800_to_2500_nm": 22}, "structure": {"cell": {"a": 8.258, "b": 5.155, "c": 5.002}, "sites": [["Cu", "4a", 0.1457, 0.0791, 0], ["P", "4a", 0.0006, 0.2675, 0.3357], ["P", "4a", 0.1338, 0.395, 0.6891]], "relaxed_in": "r²SCAN", "starting_structure": "a calculated one from the Open Quantum Materials Database"}, "ground_state": {"method": "r²SCAN", "program": "dft", "energy_above_hull_meV_per_atom": 92, "magnetic_order": "none"}, "notes_on_the_results": {"notes": ["The free electrons' plasma energy is 2.66 eV (2.5 along a, 2.4 along b and 3.0 along c). The plasmon is given for light polarised along c, where the crystal conducts best. That polarisation's ε₁ first rises through zero at 1.35 eV, but with an ε₂ of 12 that is too damped to count as a plasmon. The lowest zero that is sharp, or has little loss, is the plasmon at 18.29 eV.", "Up to 8 eV, the mean ε₂ of the transitions between bands has a local peak of 12 at 4.3 eV. For light polarised along c, the ε₂ of the transitions between bands is already over 1 at 0.3 eV, the lowest energy that is looked at, so no onset is given. A clear window, in which it stays under 1 just above the plasmon, is looked for only where the plasmon lies under 5 eV.", "At 633 nm, by axis, ε is −1.4 + 6.9i along a, 0.77 + 14i along b and 1.9 + 9.1i along c. Depending on the polarisation, it reflects 41% along a, 47% along b and 37% along c, a contrast of 10 points.", "Between 0.5 and 5 eV, a small sphere of it in water absorbs with its most prominent peak at 2.19 eV, where its cross-section for each volume is 23 μm² per μm³ and ε is 0.57 + 5.7i for the polarisation that absorbs most. By 5 eV that cross-section has risen further, to 43. The sphere's plasmon needs ε₁ near −3.5 and a small ε₂.", "From 0.80 eV to 2.20 eV, ε₁ is negative for one polarisation and positive for another, and that is the widest of several such stretches. But to count as hyperbolic it has to be larger in size than ε₂ in both, and no such range is 0.05 eV wide. Within that stretch it comes nearest at 1.70 eV, where ε is −3.8 + 10i along a, 4.8 + 14i along b and 2.8 + 11i along c.", "The remaining notes are on the crystal's structure and ground state.", "The crystal lies 92 meV per atom above another structure of this formula, a measured one (COD 1541349) in space group P2_1/c."]}, "run_times": {"this_property": ["r²SCAN single point with independent-particle optics (12 atoms, 294 k-points, 147-point k-mesh for the optics, 122 bands, k·p interpolation between the k-points): 2.9 min on 4 vCPUs (Intel Xeon)."]}}